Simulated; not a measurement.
{"formula": "OF2", "space_group": "Pnma", "property": "band gap under pressure", "method": {"name": "r²SCAN+rVV10, from cells of slightly less and more volume with the shape and atoms relaxed, at 0 K", "program": "dft", "known_error": "In our tests of r²SCAN on nine mostly stiff crystals without moments, the gap's dE/d ln V was on average 1.0 eV from the measured one and its dE/dP 7 meV per GPa, though a soft crystal's error per GPa can be many times that."}, "notes": ["Its molecules, chains or layers are only weakly bound to one another, so the modulus, and any slope per GPa, is rough.", "The remaining notes are on the crystal's structure and ground state.", "In a crystal of molecules, the gap in r²SCAN+rVV10 was typically 35 to 45% narrower than by G₀W₀ in our tests."], "caution": "Some of these results are doubtful; see the notes after them.", "structure": {"cell": {"a": 9.57, "b": 3.085, "c": 5.317}, "sites": [["O", "4c", 0.1208, 0.25, 0.0799], ["F", "4c", 0.047, 0.25, 0.3081], ["F", "4c", 0.2612, 0.25, 0.1549]], "relaxed_in": "r²SCAN+rVV10", "starting_structure": "a calculated one from the Materials Project"}, "values": {"gap_slope_with_pressure_meV_per_GPa": -156, "gap_slope_with_log_volume_eV": 1.56, "least_direct_gap_slope_with_log_volume_eV": 1.44, "hydrostatic_bulk_modulus_GPa": 10.0}, "ground_state": {"method": "r²SCAN+rVV10", "program": "dft", "energy_above_hull_meV_per_atom": 82, "band_gap_eV": 3.38, "magnetic_order": "none"}, "notes_on_the_results": {"notes": ["With 2% less and more volume (steps of 0.02 in ln V), and the shape and atoms relaxed, the pressure changes by +0.22 and −0.18 GPa, which is a bulk modulus of 10.0 GPa. Each 1% of volume changes a by 0.24%, b by 0.42% and c by 0.34%.", "The r²SCAN+rVV10 gap changes by −31 meV when squeezed and by +31 meV when stretched, so dE/d ln V is 1.56 eV and dE/dP is −156.4 meV per GPa.", "The least direct gap changes by −29 meV when squeezed and by +29 meV when stretched, so its dE/d ln V is 1.44 eV and its dE/dP is −144.1 meV per GPa.", "Its elastic constants didn't settle whether the structure is mechanically stable, and these results are for it with its symmetry kept."]}, "run_times": {"this_property": ["r²SCAN+rVV10 relaxation in a fixed cell, 8 runs (12 atoms, 240 k-points): from 8 s (1 step) to 17 s (6 steps) on 16 vCPUs (Intel Xeon), summing to 96 s.", "r²SCAN+rVV10 single point with band energies, 3 runs (12 atoms, 60 k-points, bands at 46 k-points): 8 to 9 s each on 4 vCPUs (Intel Xeon), summing to 25 s.", "Together these used 27 vCPU-minutes."]}}